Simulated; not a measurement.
{"formula": "SrCF", "space_group": "C2/m", "property": "point defect", "of": {"defect": "O on F's site"}, "method": {"name": "r²SCAN supercell at one k-point, searched from several starting structures in PBEsol, corrected for its size, and set against HSE06's band edges", "program": "VASP 6.6.1, with our DFT code for the band edges and the permittivity, and pydefect 0.10.1 for the correction", "known_error": "Twenty-four acceptors' levels were 0.26 eV from measured ones on average, and mostly too deep; formation energies were 0.5 eV off for Schottky and Frenkel pairs, nearly all in halides, and a like calculation of neutral oxygen vacancies was 0.8 eV off."}, "notes": ["Charges from +1 to −1 were calculated, in a supercell of 48 atoms whose images lie 9.7 Å apart. There, at one mean-value k-point, away from Γ, VASP relaxed ten defect structures with PBEsol, and then, with r²SCAN, the best at each charge that the defect held. A relaxation stops, often at its first step in the second functional, once it is predicted to gain under 4 meV more in the first or 8 meV in the second, and that gain is counted. One that runs out of steps may have up to 50 meV left. The size correction (after Kumagai and Oba) uses a static permittivity of 7.3 to 7.4 by axis.", "The remaining notes are on the crystal's structure and ground state.", "The gap in r²SCAN is typically 20 to 30% too narrow, by our tests."], "caution": "Some of these results are doubtful; see the notes after them.", "structure": {"cell": {"a": 7.198, "b": 4.097, "c": 7.235, "beta": 95.52}, "sites": [["Sr", "4i", 0.1469, 0, 0.2676], ["C", "4i", 0.453, 0, 0.0682], ["F", "4i", 0.1775, 0, 0.613]], "relaxed_in": "r²SCAN", "starting_structure": "a calculated one from the Alexandria database"}, "values": {"host_band_gap_eV": 5.02, "stable_charges": null, "transition_levels": [{"charges": "+1/0", "above_valence_band_eV": null, "below_conduction_band_eV": null}, {"charges": "0/-1", "above_valence_band_eV": null, "below_conduction_band_eV": null}], "formation_energy_with_fermi_level_at_valence_band_top_eV": {"+1": -0.78, "0": null, "-1": 4.75}, "formation_energy_with_fermi_level_in_mid_gap_eV": null, "growth_for_these_energies": {"favours_the_defect": "most", "chemical_potentials_from_elements_at_0_K_eV": {"O": -5.57, "F": -6.17}, "in_equilibrium_with": ["the phases into which the crystal would decompose, in its place", "solid Sr₂C₃ from our own calculations", "solid SrC₆ from the Materials Project", "solid SrF₂ from the Materials Project", "solid SrO from the Materials Project"]}}, "ground_state": {"method": "r²SCAN", "program": "our DFT code", "energy_above_hull_meV_per_atom": 16, "magnetic_order": "none"}, "notes_on_the_results": {"notes": ["Aligned by the mean electrostatic potential, HSE06's valence-band top lies 0.70 eV below r²SCAN's, and its conduction-band bottom 0.34 eV above r²SCAN's, whose gap is 3.97 eV with the supercell's settings. Unless it is said below, a deep level stays put while those edges move, so its depth changes by that edge's shift.", "The level (0/−1) isn't settled: at a charge of 0, the search for a trapped electron found only one that has at most a quarter of its orbital on any one atom, and whose depth this method can't give. Such a carrier can still be a small polaron that one atom shares with its neighbours. By r²SCAN or r²SCAN+rVV10, with the self-interaction taken out, most that we examined had over two thirds of their orbital on seven atoms. Whatever that state's energy, the charges +1 and −1 cross 2.76 eV above the valence-band top and 2.25 eV below the conduction-band bottom, so the donor level is at least that deep. The charge of −1 may not be stable at all, since the state at a charge of 0 may lie lower.", "At a charge of −1, it has 4 Sr at 2.38 to 2.41 Å and 3 F at 3.01 Å, where F had 4 Sr at 2.49 to 2.57 Å and 3 F at 2.89 Å. At a charge of +1, it has 1 C at 1.27 Å, 2 Sr at 2.43 to 2.49 Å and 1 F at 3.03 Å, where F had 4 Sr at 2.49 to 2.57 Å and 3 F at 2.89 Å (of which 2 Sr are now 4.11 to 4.45 Å away and 2 F are now 3.50 to 3.63 Å away), and lies 2.3 Å off the site, and one F atom has moved 2.2 Å towards the defect's site.", "These energies put the crystal 16 meV per atom above its competing phases of other formulas, which is within the functional's error, so it is taken as level with them, which narrows the chemical potentials' range or fixes them.", "These further numbers aren't settled. A state at a charge of 0 isn't counted, since a carrier might trap itself more deeply. If it is counted, then by r²SCAN's own states, at +1, 0 and −1, the metastable (+1/0) lies 0.97 eV below the conduction-band bottom. At a charge of 0 the search for a trapped electron found one that is bound by 0.87 eV, but only 18% of it lies on its leading atom. The distortion that traps the electron costs 0.78 eV, so that its light would peak at 3.37 eV.", "There is only a bound on the energy at a charge of 0, so the levels on either side aren't settled, and nor is the energy in mid-gap.", "These numbers aren't settled, and are only for information. The charges that came out stable are +1 and −1. With the Fermi level at the valence-band top, the formation energy came out at 4.01 eV or less at a charge of 0. A bound isn't a run's energy, but that of the next charge with a weakly bound carrier added. Counted from the valence-band top, the runs put the level (+1/−1) at 2.77 eV. In mid-gap the formation energy came out at 1.73 eV.", "F₂ and O₂ are taken as no richer than at 1000 K and 1 bar, and all else is at 0 K. With the Fermi level less than 0.78 eV above the valence-band top, or less than 0.27 eV below the conduction-band bottom, its energy is below zero, so it would form until it had pushed the Fermi level back.", "At a charge of +1 it has moved so far that it is really an interstitial beside a vacancy. Only the nearest neighbours are listed, so longer bonds may be left out. HSE06 often makes so wide a gap too narrow, by a few tenths of an eV or, in the widest, by over 2 eV, so levels may lie further from one edge or both than is given, and one just inside the true gap may be missed. The edges' error also passes into the formation energies of charged states, and of those with a shallow or localised carrier."]}, "run_times": {"this_property": ["Our DFT code, r²SCAN single point (6 atoms, 96 k-points): 5 s on 4 vCPUs (AMD EPYC).", "Our DFT code, HSE06 single point with band energies (6 atoms, 50 k-points, bands at 2 k-points): 14 s on 16 vCPUs (AMD EPYC).", "Our DFT code, r²SCAN single point with band energies (6 atoms, 192 k-points, bands at 4 k-points): 7 s on 4 vCPUs (AMD EPYC).", "Our DFT code, r²SCAN DFPT Γ-point phonons, permittivity and Born charges with their ground state (6 atoms, 96 k-points, further k-points of its own for the field's response): 11 s on 16 vCPUs (AMD EPYC).", "pydefect, finite-size charge corrections, 21 runs: 2 to 3 s each on 4 vCPUs, summing to 45 s.", "Its runs, timed or not, include those on the perfect crystal, and any on an element, but not those behind its hull of competing phases."]}}